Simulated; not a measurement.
{"formula": "Pd(AsF6)Cl", "space_group": "P1", "property": "orbital make-up of the electronic states", "method": {"name": "r²SCAN+rVV10, with Löwdin's projections of the states", "program": "our DFT code", "known_error": "In our tests on 61 crystals, our DFT code and VASP agreed within 0.05 eV on a centre and 1 point on a share nine times in ten, but another choice of orbitals often changes a share by 10 to 60% of itself, and typically moves a centre by 0.1 eV, or by 0.3 for an early metal's d and 0.7 for a metal's p."}, "notes": ["Our DFT code projects the states on free atoms' orbitals, made orthogonal by Löwdin's method, and our own script averages over energy, so counts and shares are approximate.", "A shell's centre is the mean energy of the middle 80% of its filled states, over all its element's atoms, and its marks are the means around their 10% and 90% points. Its count includes its share of the bonds, so a formally empty shell has one too.", "What a shell has below the lowest energy that is counted, as in the 2s bands of N, O and F, is left out, so its count can be short.", "Energies are from the valence-band top, and states are counted down to −12 eV, or −17 for As 4s. A shell may have gaps between its marks, so its centre is a mean and needn't be a level. Weight in a distant band can pull a mark far out, and the centre too.", "The shares of the highest filled and the lowest empty state are means over any states that are degenerate with them. Those within 0.3 eV can differ, since a flatter band nearby can outweigh that state.", "The rest of the states lies in shells that aren't named, such as most elements' outer s, or in no orbital, as between the atoms. Most metals' empty p shells aren't projected on, so their neighbours' counts and shares take in part of that weight."], "caution": "The crystal's structure or ground state is in some doubt; see the notes after the results.", "structure": {"cell": {"a": 4.487, "b": 5.091, "c": 5.653, "alpha": 96.94, "beta": 93.57, "gamma": 100.78}, "sites": [["Pd", "1a", 0, 0, 0], ["As", "1a", 1.0061, 0.4781, 0.5294], ["Cl", "1a", 0.4909, 0.9345, 0.0765], ["F", "1a", 0.1248, 0.351, 0.2433], ["F", "1a", 0.2994, 0.3826, 0.6843], ["F", "1a", 0.2272, 0.7879, 0.5165], ["F", "1a", 0.787, 0.1705, 0.5573], ["F", "1a", 0.7114, 0.5676, 0.3741], ["F", "1a", 0.8834, 0.6152, 0.8106]], "relaxed_in": "r²SCAN+rVV10", "starting_structure": "a calculated one from the Alexandria database"}, "values": {"filled_shells": {"Pd 4d": {"electrons_per_atom": 8.6, "centre_eV": -1.38, "lower_mark_eV": -4.8, "upper_mark_eV": -0.1}, "As 4s": {"electrons_per_atom": 0.6, "centre_eV": -11.06, "lower_mark_eV": -11.1, "upper_mark_eV": -10.6}, "As 4p": {"electrons_per_atom": 0.9, "centre_eV": -7.31, "lower_mark_eV": -8.2, "upper_mark_eV": -5.7}, "Cl 3p": {"electrons_per_atom": 5.2, "centre_eV": -2.34, "lower_mark_eV": -5.2, "upper_mark_eV": -0.2}, "F 2p": {"electrons_per_atom": 5.5, "centre_eV": -4.51, "lower_mark_eV": -7.5, "upper_mark_eV": -2.8}}, "shares_within_0.3_eV_of_the_valence_band_top_percent": {"Pd 4d": 65, "Cl 3p": 25, "F 2p": 6, "the rest": 4}, "shares_within_0.3_eV_of_the_conduction_band_bottom_percent": {"Pd 4d": 57, "Cl 3p": 26, "F 2p": 9, "the rest": 6}, "shares_of_the_highest_filled_state_percent": {"Cl 3p": 56, "Pd 4d": 41, "F 2p": 2, "the rest": 1}, "shares_of_the_lowest_empty_state_percent": {"Pd 4d": 58, "Cl 3p": 24, "F 2p": 10, "As 4s": 1, "the rest": 7}}, "ground_state": {"method": "r²SCAN+rVV10", "program": "our DFT code", "energy_above_hull_meV_per_atom": 91, "magnetic_order": "none"}, "repeats": [{"of": "the analysis of the shells", "report": ["Our own script projected VASP's r²SCAN+rVV10 states of our DFT code's structure on free atoms' orbitals, made orthogonal by Löwdin's method, so counts and shares are approximate.", "Filled states per atom, of the shells that this analysis covers, with their centre, and in brackets their mean energies around the 10% and the 90% mark: Pd 4d, 8.6 electrons at −1.36 eV (−4.74 to −0.13); As 4s, 0.6 electrons at −11.08 eV (−11.15 to −10.58); As 4p, 0.9 electrons at −7.30 eV (−8.15 to −5.63); Cl 3p, 5.2 electrons at −2.34 eV (−5.18 to −0.23); F 2p, 5.5 electrons at −4.50 eV (−7.48 to −2.81).", "Energies are from the valence-band top, and states are counted down to −12 eV, or −17 for As 4s. A shell may have gaps between its marks, and a little weight in a distant band can pull either one far out."]}, {"of": "the analysis of the band edges", "report": ["Our own script projected VASP's r²SCAN+rVV10 states of our DFT code's structure on free atoms' orbitals, made orthogonal by Löwdin's method, so counts and shares are approximate.", "States within 0.3 eV of the valence-band top: 65% Pd 4d, 25% Cl 3p, 6% F 2p and 4% in other orbitals. The highest filled state itself is 55% Cl 3p, 41% Pd 4d and 2% F 2p.", "States within 0.3 eV of the conduction-band bottom: 58% Pd 4d, 26% Cl 3p, 9% F 2p and 6% in other orbitals. The lowest empty state itself is 58% Pd 4d, 24% Cl 3p, 10% F 2p, 1% As 4s and 7% in other orbitals.", "The analysis covers only Pd 4d, As 4s, As 4p, Cl 3p and F 2p, so any other shell, such as the s of Pd, counts among the other orbitals, however large its part."]}], "notes_on_the_results": {"notes": ["The remaining notes are on the crystal's structure and ground state.", "The crystal's relaxation moved far from the starting structure.", "In r²SCAN+rVV10, a gap as narrow as this crystal's is often half the real one, or less."]}, "run_times": {"this_property": ["Our DFT code, r²SCAN+rVV10 single point with density of states (9 atoms, 252 k-points, 1,430-point k-mesh for the density of states): 75 s on 16 vCPUs (Intel Xeon)."]}}